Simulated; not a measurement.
{"material": "amorphous SiO₂/largely crystalline HfO₂ with an oxide layer of 75% Bi and 25% La", "family": "dipole layers between amorphous silica and largely crystalline hafnia", "design": {"dopant": "La", "codopant": "Bi", "share": 75}, "added_cations_1e14_per_cm2": {"Bi": 5.44, "La": 1.81}, "method": "Learned potentials made this structure. NEP89 quenched the two films, and PET-MAD relaxed them, and then, with every mass set to 25 u, melted the middle of the stack at 5000 K, held it at 3200 K for 4.5 ps, cooled it to 1400 K in 9 ps and then to 100 K, and relaxed it. r²SCAN at 500 eV (PAW, Γ point, dipole correction) then relaxed it for up to 12 steps, towards 0.12 eV/Å. Atoms tagged 0 stayed where the potentials put them, and those tagged 2 moved as one body. The undoped stacks' and crystalline oxides' values were calculated beforehand in the DFT code, with the same PAW files. A threshold shift is the vacuum step of a blank, which is the same stack with a layer of HfO₂, less this stack's.", "check_against_measurements": "This method missed its check: for six elements, differences between mean shifts were 0.32 V off, where 0.25 was allowed and predicting no change gives 0.44. That supports a large change's direction, and not its size. The other quantities are unchecked. No measured shift was compared for Bi.", "limits": "There is no silicon channel, gate metal or fixed charge, and the layer was put at the interface by hand. The potentials have no explicit long-range electrostatics. PET-MAD's energies favour large dipoles more than r²SCAN's do, so it probably exaggerates differences between layers. The slab's free faces can set its gap. The melt's height is fixed by an assumed volume for each oxide, which the added thickness mostly repeats.", "note": "This is one small glass. Its step scatters from glass to glass by 0.6 to 1.2 V, depending on the layer, so only the mean of many is a prediction. A state's shares are as the DFT code divides it among the atoms, and another division would give other shares.", "zero_of_the_shifts": "The blank only adds HfO₂ to HfO₂, which should shift nothing, yet its vacuum step lies 0.26 ± 0.05 V from that of the stack with no layer, for an unknown cause. So the zero of these shifts is unsure by about that much, and those from the blank were mostly more negative than the measured ones.", "threshold_shift_of_all_cells_V": {"mean": -0.705, "standard_error": 0.06, "cells": 126, "mean_from_the_stack_with_no_layer": -0.448}, "r2SCAN": {"vacuum_step_hafnia_less_silica_eV": 0.85, "slab_gap_eV": 2.463, "highest_filled_state_shares": {"O": 0.95, "Si": 0.0, "Hf": 0.05, "Bi": 0.0, "La": 0.0}, "lowest_empty_state_shares": {"O": 0.43, "Si": 0.04, "Hf": 0.01, "Bi": 0.52, "La": 0.0}, "threshold_shift_V": -1.624, "largest_force_left_eV_per_angstrom": 0.081, "dopants": {"Bi": {"effective_coordination_number": 3.74, "oxygen_bond_angstrom": 2.212, "share_of_its_oxygens_on_Si": 0.48, "share_of_its_oxygens_on_Hf": 0.48}, "La": {"effective_coordination_number": 6.06, "oxygen_bond_angstrom": 2.488, "share_of_its_oxygens_on_Si": 0.53, "share_of_its_oxygens_on_Hf": 0.6}}, "Si_O_Si_bridges": 40, "oxygens_on_one_Si": 15, "O_O_bonds": 0}, "structure_from_the_learned_potentials": {"cell_angstrom": [10.5, 10.5, 30.0], "elements": "O O O O O O Si O O O O Si O Si O O O O O O Si Si O O O Si O O Si Si O O Si O O O Si Si O O O Si O Si O Si O O O O O Si Si Si O O Si Si O Si O Si O Si O O O Si O O O Si O O O Hf O O O Hf Hf Hf O O O Hf Hf O O O O O O O O O O O Hf O O Hf O Hf O Hf O O Hf Hf O O Hf O O Hf Hf Hf O O O O O Hf Hf Hf O O O O O O Hf O O O Hf Hf O O Hf Hf O O Bi O O O La Bi O O O O Bi Bi O O La O O O Bi Bi", "tags": "10001101011011010100010001101011110100110100101110011000110110110010001012112222121121221212222111111221211221212112211222212111121221121112221211111111111111111111", "positions_angstrom": [[3.15, 6.843, 11.938], [0.661, 9.747, 8.409], [6.392, 0.08, 6.144], [7.056, 6.276, 8.034], [9.79, 0.093, 13.171], [6.786, 4.059, 9.868], [3.548, 4.322, 8.656], [1.429, 1.592, 13.855], [1.014, 5.761, 5.786], [2.704, 8.172, 9.553], [7.352, 7.311, 14.107], [2.032, 4.522, 6.085], [1.202, 9.873, 10.959], [7.009, 10.308, 9.834], [0.21, 8.219, 6.291], [8.58, 2.124, 9.709], [8.786, 9.761, 7.134], [3.367, 5.54, 9.738], [6.623, 9.384, 8.558], [3.448, 2.837, 9.303], [7.683, 5.137, 8.965], [6.272, 6.191, 14.598], [4.848, 4.446, 7.686], [6.923, 8.059, 6.209], [3.56, 4.6, 5.433], [10.432, 5.732, 9.672], [7.304, 2.641, 12.13], [0.083, 6.417, 8.197], [1.887, 9.61, 9.523], [8.781, 2.547, 8.158], [8.638, 8.989, 17.382], [4.717, 6.701, 14.213], [4.426, 10.366, 13.666], [2.403, 7.638, 14.377], [0.452, 0.403, 6.031], [2.283, 3.239, 12.026], [10.4, 6.648, 6.587], [6.131, 1.59, 6.711], [0.456, 4.239, 10.149], [10.268, 7.771, 13.821], [1.228, 3.154, 5.636], [0.738, 3.733, 11.7], [7.602, 1.926, 7.271], [0.953, 1.858, 6.597], [0.932, 6.67, 10.568], [5.069, 4.354, 6.08], [8.816, 5.823, 9.981], [6.299, 6.113, 16.218], [6.314, 1.212, 10.114], [2.431, 1.623, 7.206], [10.278, 2.245, 7.651], [2.815, 2.174, 13.175], [10.34, 1.596, 13.411], [3.51, 1.493, 8.399], [5.62, 2.829, 5.759], [5.017, 1.381, 7.865], [0.89, 7.648, 15.037], [7.229, 2.597, 10.571], [8.871, 6.285, 6.101], [2.577, 6.799, 10.42], [10.303, 2.448, 12.015], [7.275, 6.494, 6.442], [0.379, 4.934, 12.736], [3.644, 7.545, 13.302], [2.263, 4.556, 7.697], [8.531, 4.134, 8.026], [7.995, 9.688, 10.837], [10.399, 9.663, 6.963], [6.222, 5.468, 5.687], [3.064, 0.186, 9.208], [4.325, 8.93, 12.87], [7.186, 9.444, 7.023], [6.011, 0.221, 13.888], [3.957, 10.265, 24.555], [0.478, 0.746, 16.68], [7.208, 10.356, 17.987], [9.194, 2.618, 22.553], [7.453, 7.825, 24.509], [7.459, 10.268, 24.557], [5.704, 3.866, 24.137], [5.934, 2.775, 20.224], [7.456, 1.207, 23.032], [8.752, 5.952, 18.474], [7.492, 1.526, 20.907], [3.955, 2.572, 24.504], [9.275, 2.4, 20.253], [3.96, 6.452, 23.031], [9.206, 0.088, 22.743], [2.696, 6.915, 18.681], [3.954, 5.015, 24.563], [9.978, 3.06, 18.328], [2.2, 2.612, 22.552], [0.46, 5.012, 24.567], [9.201, 7.866, 22.552], [5.708, 0.089, 22.74], [7.626, 3.935, 19.866], [9.013, 0.79, 18.536], [5.485, 3.937, 18.428], [2.35, 2.564, 20.421], [7.342, 6.64, 20.932], [10.214, 4.155, 20.529], [5.709, 9.117, 24.129], [5.702, 2.615, 22.549], [9.371, 2.116, 16.69], [7.454, 5.017, 24.567], [9.128, 5.758, 20.408], [0.502, 6.102, 15.484], [0.45, 2.57, 24.508], [9.203, 3.867, 24.142], [5.613, 7.664, 20.428], [5.708, 5.336, 22.747], [4.011, 1.314, 20.943], [7.456, 6.455, 23.037], [0.886, 9.108, 19.415], [3.445, 9.809, 17.642], [2.21, 9.114, 24.13], [0.46, 6.449, 23.035], [4.222, 0.053, 19.364], [1.142, 3.51, 16.292], [2.216, 7.861, 22.545], [7.449, 2.574, 24.51], [3.963, 7.823, 24.503], [9.208, 5.34, 22.755], [2.073, 7.822, 20.327], [3.956, 1.203, 23.03], [3.921, 5.177, 19.083], [0.538, 1.56, 20.851], [2.14, 4.12, 19.153], [5.804, 1.27, 18.774], [0.465, 7.82, 24.501], [3.815, 8.958, 20.482], [2.208, 5.334, 22.745], [9.207, 9.118, 24.135], [4.142, 3.771, 20.565], [0.416, 6.67, 20.851], [0.458, 10.261, 24.56], [7.077, 5.006, 17.811], [10.427, 9.655, 17.818], [2.699, 1.404, 18.823], [2.204, 0.086, 22.741], [0.455, 1.202, 23.034], [2.206, 3.866, 24.137], [5.537, 6.551, 18.709], [5.709, 7.864, 22.545], [7.55, 9.43, 14.984], [6.62, 4.793, 13.922], [6.064, 9.271, 19.294], [3.596, 10.199, 15.014], [4.254, 7.767, 16.886], [0.585, 4.852, 17.944], [7.986, 3.723, 16.52], [3.489, 5.291, 16.884], [3.7, 2.868, 14.367], [6.144, 9.254, 16.498], [9.96, 9.039, 11.806], [2.555, 4.645, 15.167], [9.413, 2.314, 14.54], [3.77, 0.982, 12.634], [6.788, 2.584, 14.377], [7.675, 1.005, 16.25], [3.974, 6.449, 20.873], [0.85, 8.586, 16.307], [2.662, 1.077, 16.574], [9.413, 5.68, 14.054]]}, "structure_after_r2SCAN": {"cell_angstrom": [10.5, 10.5, 30.0], "elements": "O O O O O O Si O O O O Si O Si O O O O O O Si Si O O O Si O O Si Si O O Si O O O Si Si O O O Si O Si O Si O O O O O Si Si Si O O Si Si O Si O Si O Si O O O Si O O O Si O O O Hf O O O Hf Hf Hf O O O Hf Hf O O O O O O O O O O O Hf O O Hf O Hf O Hf O O Hf Hf O O Hf O O Hf Hf Hf O O O O O Hf Hf Hf O O O O O O Hf O O O Hf Hf O O Hf Hf O O Bi O O O La Bi O O O O Bi Bi O O La O O O Bi Bi", "tags": "10001101011011010100010001101011110100110100101110011000110110110010001012112222121121221212222111111221211221212112211222212111121221121112221211111111111111111111", "positions_angstrom": [[3.156, 6.896, 11.832], [0.661, 9.747, 8.409], [6.392, 0.08, 6.144], [7.056, 6.276, 8.034], [9.783, 0.135, 13.072], [6.765, 4.063, 9.828], [3.548, 4.322, 8.656], [1.368, 1.736, 13.699], [1.014, 5.761, 5.786], [2.69, 8.15, 9.425], [7.374, 7.429, 13.946], [2.032, 4.522, 6.085], [1.262, 9.791, 10.97], [6.83, 10.252, 9.919], [0.21, 8.219, 6.291], [8.557, 2.117, 9.694], [8.786, 9.761, 7.134], [3.381, 5.551, 9.703], [6.623, 9.384, 8.558], [3.448, 2.837, 9.303], [7.683, 5.137, 8.965], [6.195, 6.388, 14.38], [4.848, 4.446, 7.686], [6.923, 8.059, 6.209], [3.56, 4.6, 5.433], [10.399, 5.759, 9.663], [7.275, 2.673, 12.074], [0.083, 6.417, 8.197], [1.899, 9.596, 9.515], [8.781, 2.547, 8.158], [8.471, 9.21, 16.966], [4.686, 7.016, 14.042], [4.304, 10.551, 13.393], [2.319, 7.814, 14.174], [0.452, 0.403, 6.031], [2.179, 3.434, 11.909], [10.4, 6.648, 6.587], [6.131, 1.59, 6.711], [0.399, 4.248, 10.007], [10.202, 7.87, 13.522], [1.228, 3.154, 5.636], [0.607, 3.775, 11.572], [7.602, 1.926, 7.271], [0.953, 1.858, 6.597], [0.928, 6.673, 10.537], [5.069, 4.354, 6.08], [8.789, 5.863, 9.97], [6.171, 6.29, 15.99], [6.268, 1.232, 10.072], [2.431, 1.623, 7.206], [10.278, 2.245, 7.651], [2.739, 2.337, 13.0], [10.278, 1.664, 13.247], [3.51, 1.493, 8.399], [5.62, 2.829, 5.759], [5.017, 1.381, 7.865], [0.781, 7.84, 14.774], [7.198, 2.595, 10.525], [8.871, 6.285, 6.101], [2.562, 6.811, 10.341], [10.276, 2.412, 11.796], [7.275, 6.494, 6.442], [0.093, 4.952, 12.551], [3.572, 7.757, 13.118], [2.263, 4.556, 7.697], [8.531, 4.134, 8.026], [7.644, 9.578, 11.027], [10.399, 9.663, 6.963], [6.222, 5.468, 5.687], [3.064, 0.186, 9.208], [4.178, 9.132, 12.565], [7.186, 9.444, 7.023], [5.862, 0.411, 13.656], [3.765, 10.467, 24.238], [0.324, 0.952, 16.404], [7.022, 10.575, 17.723], [9.002, 2.821, 22.236], [7.262, 8.027, 24.192], [7.267, 10.47, 24.24], [5.513, 4.068, 23.82], [5.734, 2.962, 19.93], [7.264, 1.41, 22.715], [8.588, 6.179, 18.203], [7.294, 1.716, 20.576], [3.763, 2.774, 24.187], [9.088, 2.601, 19.968], [3.768, 6.654, 22.714], [9.015, 0.29, 22.426], [2.511, 7.076, 18.364], [3.762, 5.218, 24.246], [9.788, 3.253, 18.059], [2.008, 2.814, 22.235], [0.268, 5.214, 24.25], [9.01, 8.068, 22.234], [5.517, 0.291, 22.423], [7.435, 4.136, 19.562], [8.848, 0.946, 18.258], [5.315, 4.112, 18.137], [2.16, 2.745, 20.11], [7.146, 6.838, 20.616], [10.043, 4.376, 20.207], [5.517, 9.32, 23.812], [5.51, 2.818, 22.232], [9.24, 2.338, 16.403], [7.263, 5.219, 24.25], [8.954, 5.99, 20.144], [0.408, 6.32, 15.282], [0.258, 2.772, 24.19], [9.012, 4.069, 23.824], [5.427, 7.854, 20.132], [5.516, 5.539, 22.43], [3.841, 1.517, 20.617], [7.264, 6.658, 22.72], [0.735, 9.29, 19.077], [3.285, 9.996, 17.335], [2.018, 9.316, 23.813], [0.268, 6.652, 22.718], [4.046, 0.239, 19.062], [0.865, 3.738, 16.006], [2.024, 8.063, 22.228], [7.257, 2.776, 24.193], [3.772, 8.025, 24.186], [9.016, 5.542, 22.438], [1.903, 8.005, 20.013], [3.764, 1.405, 22.712], [3.744, 5.349, 18.781], [0.347, 1.762, 20.532], [1.972, 4.281, 18.823], [5.612, 1.464, 18.434], [0.273, 8.023, 24.184], [3.638, 9.142, 20.154], [2.016, 5.536, 22.428], [9.015, 9.321, 23.818], [3.949, 3.966, 20.265], [0.241, 6.882, 20.526], [0.266, 10.463, 24.243], [6.922, 5.204, 17.582], [10.245, 9.871, 17.518], [2.496, 1.564, 18.522], [2.013, 0.288, 22.424], [0.264, 1.404, 22.717], [2.014, 4.068, 23.82], [5.37, 6.721, 18.417], [5.517, 8.067, 22.228], [7.471, 9.63, 14.776], [6.47, 4.996, 13.66], [5.905, 9.465, 19.012], [3.433, 10.372, 14.715], [4.122, 7.943, 16.604], [0.378, 5.066, 17.726], [7.869, 3.981, 16.207], [3.348, 5.454, 16.569], [3.64, 3.02, 14.178], [5.989, 9.481, 16.227], [9.884, 9.084, 11.698], [2.355, 4.801, 14.914], [9.33, 2.451, 14.293], [3.665, 1.181, 12.36], [6.52, 2.762, 14.229], [7.515, 1.237, 15.975], [3.784, 6.645, 20.553], [0.682, 8.845, 15.982], [2.508, 1.239, 16.29], [9.226, 5.716, 13.986]]}, "run_times": ["melt and quench of 2 cells with the learned potential PET-MAD, 64 runs (164 atoms): 2,636 to 8,797 s each on 4 vCPUs (AMD EPYC, Intel Xeon).", "r²SCAN relaxation, 127 runs (164 atoms): 116 to 1,249 s each on 16 vCPUs (AMD EPYC, Intel Xeon).", "HSE06 single point, 4 runs (164 atoms): 659 to 1,110 s each on 16 vCPUs (Intel Xeon)."]}